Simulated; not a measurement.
{"formula": "Au10Ga2Bi", "space_group": "P-1", "property": "electric field gradients and quadrupole couplings", "method": {"name": "r²SCAN", "program": "dft", "known_error": "These runs use's own PAW data, which differ from the ground state's."}, "notes": ["Spin–orbit coupling is left out, which can move the gradients at and beside Au and Bi. In our tests it moved some heavy elements' by next to nothing, and Bi's in Bi₂Se₃ by over half."], "caution": "Some of these results are doubtful; see the notes after them.", "values": {"sites": {"Au1": {"Vzz_1e21_V_per_m2": -14.8, "asymmetry": 0.68, "isotope": "197Au", "quadrupole_coupling_size_MHz": 196, "highest_NQR_line_MHz": 105}, "Au2": {"Vzz_1e21_V_per_m2": 12.5, "asymmetry": 0.62, "isotope": "197Au", "quadrupole_coupling_size_MHz": 165, "highest_NQR_line_MHz": 87.7}, "Au3": {"Vzz_1e21_V_per_m2": -12.5, "asymmetry": 0.48, "isotope": "197Au", "quadrupole_coupling_size_MHz": 166, "highest_NQR_line_MHz": 85.9}, "Au4": {"Vzz_1e21_V_per_m2": -13.6, "asymmetry": 0.92, "isotope": "197Au", "quadrupole_coupling_size_MHz": 180, "highest_NQR_line_MHz": 102}, "Au5": {"Vzz_1e21_V_per_m2": -8.33, "asymmetry": 0.4, "isotope": "197Au", "quadrupole_coupling_size_MHz": 110, "highest_NQR_line_MHz": 56.5}, "Au6": {"Vzz_1e21_V_per_m2": -17.9, "asymmetry": 0.54, "isotope": "197Au", "quadrupole_coupling_size_MHz": 237, "highest_NQR_line_MHz": 124}, "Ga1": {"Vzz_1e21_V_per_m2": -10.1, "asymmetry": 0.49, "isotope": "69Ga", "quadrupole_coupling_size_MHz": 41.8, "highest_NQR_line_MHz": 21.8}, "Ga2": {"Vzz_1e21_V_per_m2": 12.3, "asymmetry": 0.67, "isotope": "69Ga", "quadrupole_coupling_size_MHz": 50.7, "highest_NQR_line_MHz": 27.2}, "Bi": {"Vzz_1e21_V_per_m2": -22.2, "asymmetry": 0.57, "Vzz_axis": "at 27° to its shortest bond (to Au)", "isotope": "209Bi", "quadrupole_coupling_size_MHz": 227, "highest_NQR_line_MHz": 36.8}}}, "structure": {"cell": {"a": 6.196, "b": 6.782, "c": 6.779, "alpha": 79.55, "beta": 69.35, "gamma": 69.88}, "sites": [["Au", "1a", 0, 0, 0], ["Au", "1d", 0.5, 0, 0], ["Au", "2i", 0.0897, 0.1539, 0.3426], ["Au", "2i", 0.2631, 0.7172, 0.2511], ["Au", "2i", 0.3339, 0.1684, 0.6408], ["Au", "2i", 0.4279, 0.703, 0.8049], ["Ga", "1g", 0, 0.5, 0.5], ["Ga", "1h", 0.5, 0.5, 0.5], ["Bi", "1c", 0, 0.5, 0]], "relaxed_in": "r²SCAN", "starting_structure": "a calculated one from the Alexandria database"}, "ground_state": {"method": "r²SCAN", "program": "dft", "energy_above_hull_meV_per_atom": 75, "magnetic_order": "none"}, "notes_on_the_results": {"notes": ["The gradients are for atoms at rest. Vzz is the tensor's principal value of largest size. A coupling is the size of eQVzz/h, for the isotope's tabulated quadrupole moment Q (Stone, IAEA, INDC(NDS)-0833, 2021, and for Bi arXiv:2503.19488). A site's number counts its element's sites in the structure's order.", "By Löwdin's projections in the DFT code, Bi's p orbital along the axis of Vzz holds 1.02 electrons, and the two across it 1.03 each on average. These counts move charge from anions to cations, so they compare only between sites with like neighbours, and to about 0.03 electron. In our tests an imbalance of under 0.2 electron followed the gradient poorly.", "The gradient at Au1, Au2, Au3, Au4, Au5 and Au6 is less sure than the known error says. Those of linear gold(I) were 11 to 38% too small, and those of square-planar gold(III) up to 1.9 mm/s off, most of all where the measured one is near zero.", "At Au1, Au2, Au3, Au4, Au5, Au6, Ga1 and Ga2, a coarser mesh of k-points may change the gradient by up to a quarter, or by 0.04 × 10²¹ V/m² where it is small.", "Where the asymmetry is near 1, Vzz's sign and axis say little."]}, "run_times": {"this_property": ["r²SCAN single point with electric field gradients (13 atoms, 864 k-points): 3.0 min on 16 vCPUs (Intel Xeon).", "r²SCAN single point with electric field gradients on a coarser k-mesh as a check (13 atoms, 378 k-points): 32 s on 16 vCPUs (Intel Xeon).", "r²SCAN single point (13 atoms, 378 k-points): 33 s on 16 vCPUs (AMD EPYC).", "Together these used 65 vCPU-minutes."]}}